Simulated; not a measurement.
{"formula": "Mn2IrO6", "space_group": "Pnnm", "property": "orbital make-up of the electronic states", "method": {"name": "r²SCAN+U (U = 1.7 eV on Mn), with Löwdin's projections of the states", "program": "our DFT code", "known_error": "In our tests on eleven compounds of Cr to Ni, VASP's U, which acts on other orbitals than our DFT code's, gave the d states 1 to 9 points more of the valence edge, in one made the lowest empty state another band's, and moved the d states' centre up by up to 0.4 eV and the anion's p down by up to 0.6 in the five where those were compared, while another choice of orbitals often changes a share by 10 to 60% of itself."}, "notes": ["Our DFT code projects the states on free atoms' orbitals, made orthogonal by Löwdin's method, and our own script averages over energy, so counts and shares are approximate.", "A shell's centre is the mean energy of the middle 80% of its filled states, over all its element's atoms, and its marks are the means around their 10% and 90% points. Its count includes its share of the bonds, so a formally empty shell has one too.", "What a shell has below the lowest energy that is counted, as in the 2s bands of N, O and F, is left out, so its count can be short.", "Energies are from the Fermi level, and states are counted down to −12 eV. A shell may have gaps between its marks, so its centre is a mean and needn't be a level. Weight in a distant band can pull a mark far out, and the centre too.", "The U lowers the filled states of the shell that it acts on and raises the empty ones, so these figures depend on its size.", "Densities of states are of both spins, and are converged to about 5%, except beside narrow peaks and in dips. Those at the Fermi level are averaged over about 0.1 eV, so beside a steep edge they take in its tail.", "The rest of the states lies in shells that aren't named, such as most elements' outer s, or in no orbital, as between the atoms. Most metals' empty p shells aren't projected on, so their neighbours' counts and shares take in part of that weight.", "These states are calculated without spin–orbit coupling, which would split Ir 5d.", "The remaining notes are on the crystal's structure and ground state.", "The magnetic orders were compared without spin–orbit coupling, which is strong on Ir, and can change which is lowest.", "r²SCAN+U can choose the wrong magnetic order, or give one to a crystal that really has none."], "caution": "The crystal's structure or ground state is in some doubt; see the notes after the results.", "values": {"filled_shells": {"Mn 3d": {"electrons_per_atom": 4.8, "centre_eV": -4.76, "lower_mark_eV": -7.1, "upper_mark_eV": -1.9}, "Ir 5d": {"electrons_per_atom": 6.5, "centre_eV": -3.71, "lower_mark_eV": -7.3, "upper_mark_eV": -0.4}, "O 2p": {"electrons_per_atom": 4.9, "centre_eV": -4.26, "lower_mark_eV": -7.1, "upper_mark_eV": -1.5}}, "states_at_the_fermi_level_per_eV_per_atom": 0.042, "mean_states_per_eV_per_atom_in_ranges_from_the_fermi_level": {"−1.5 to 0 eV": 0.45, "−0.3 to 0 eV": 0.34, "0 to 0.3 eV": 0.049, "0 to 1.5 eV": 0.22}, "shares_at_the_fermi_level_percent": {"Ir 5d": 36, "O 2p": 35, "Mn 3d": 24, "the rest": 5}, "states_at_the_fermi_level_per_eV_per_atom_of_its_element": {"Mn 3d": 0.044, "Ir 5d": 0.13, "O 2p": 0.022}}, "structure": {"cell": {"a": 4.366, "b": 5.07, "c": 8.321}, "sites": [["Mn", "4e", 0, 0, 0.1806], ["Ir", "2c", 0, 0.5, 0], ["O", "4g", 0.2152, 0.1535, 0], ["O", "8h", 0.2367, 0.6783, 0.1674]], "relaxed_in": "r²SCAN+U (U = 1.7 eV on Mn)", "starting_structure": "a calculated one from the Alexandria database"}, "ground_state": {"method": "r²SCAN+U", "program": "our DFT code", "energy_above_hull_meV_per_atom": 74, "magnetic_order": "ferrimagnetic"}, "notes_on_the_results": {"notes": ["Within 1.5 eV of the Fermi level the density of states, per eV and atom and averaged over about 0.1 eV, is highest (0.73) at −0.35 eV. It stays above half of that from −0.93 to −0.18 eV. Within 1.5 eV of the Fermi level it is lowest (0.032) at +0.05 eV.", "The remaining notes are on the crystal's structure and ground state.", "The gap depends on the magnetic order: on the k-points of the final runs in r²SCAN+U, an order with opposed spins at +10.8 meV per Mn or Ir atom has a gap of about 0.5 eV, where the given order has none.", "The electrons with a U may settle in several states, and this is the lowest that a search found in this cell.", "The crystal comes out as a metal with its U, which suits insulators: a U favours moments, and an order of charges or orbitals that would open a gap can be missed.", "Spin–orbit coupling takes the ground state's density of states at the Fermi level from 0.04 to 0.16 per eV per atom."]}, "run_times": {"this_property": ["Our DFT code, r²SCAN+U single point with density of states (18 atoms, 280 k-points, 1,560-point k-mesh for the density of states, spin-polarised): 41 s on 16 vCPUs (AMD EPYC)."]}}